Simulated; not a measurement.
{"formula": "Y4Co4Al", "space_group": "C2/m", "property": "magnetic moments under pressure", "method": {"name": "r²SCAN, from cells of slightly less and more volume with the shape and atoms relaxed, at 0 K", "program": "dft", "known_error": "In our tests of r²SCAN on three strongly magnetic metals, the net moment's fall with pressure was within 12% of the measured one in two of them, but three times too small in YFe₂, and in 29 crystals whose d ln m/d ln V was 1 or more, another meta-GGA found no magnetic order in half, and typically differed by a factor of two in the rest."}, "notes": ["The remaining notes are on the crystal's structure and ground state.", "r²SCAN puts the magnetic metals Cr, Fe and Co too low in energy beside many of their compounds, so one that has been made can seem unstable, most of all where that element is among its competing phases.", "r²SCAN can give a metal moments that are too large, or that the real one lacks, and can choose the wrong order."], "caution": "The crystal's structure or ground state is in some doubt; see the notes after the results.", "structure": {"cell": {"a": 10.289, "b": 4.172, "c": 8.784, "beta": 109.4}, "sites": [["Y", "4i", 0.1108, 0, 0.3826], ["Y", "4i", 0.2405, 0, 0.8389], ["Co", "4i", 0.4198, 0, 0.3772], ["Co", "4i", 0.4668, 0, 0.1444], ["Al", "2a", 0, 0, 0]], "relaxed_in": "r²SCAN", "starting_structure": "a guess, made by putting other elements into another crystal's structure, and relaxing or resizing it with learned potentials"}, "values": {"log_moment_slope_with_log_volume": 1.93, "hydrostatic_bulk_modulus_GPa": 74.5}, "ground_state": {"method": "r²SCAN", "program": "dft", "energy_above_hull_meV_per_atom": 14, "magnetic_order": "antiferromagnetic", "kind_of_order_is_decided_in_this_method": false}, "notes_on_the_results": {"notes": ["With 2% less and more volume (steps of 0.02 in ln V), and the shape and atoms relaxed, in the same magnetic order, the pressure changes by +1.55 and −1.43 GPa, which is a bulk modulus of 74.5 GPa. Each 1% of volume changes a by 0.58%, b by 0.19% and c by 0.25%, and the angles too.", "The integral of the spin density's size, which is 0.86 μB per atom, changes by −4.03% when squeezed and by +3.68% when stretched, so d ln m/d ln V is 1.93.", "The remaining notes are on the crystal's structure and ground state.", "The magnetic order is undecided, since the lowest states are too close to rank with confidence.", "In its magnetic order, a distortion strains the crystal by up to 0.6% and shifts atoms by up to 0.02 Å, which is averaged out in the structure that is given."]}, "run_times": {"this_property": ["r²SCAN relaxation in a fixed cell, 11 runs (18 atoms, 270 k-points, spin-polarised): from 87 s (3 steps) to 2.5 min (4 steps) on 16 vCPUs (AMD EPYC), summing to 22 min."]}}